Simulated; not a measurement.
{"formula": "Ti3Ta2Rh", "space_group": "Cmmm", "property": "relaxed structure and formation energy", "method": {"name": "r²SCAN", "program": "dft", "known_error": "On alloys and other crystals with few anions or none in our tests, it missed measured formation enthalpies by 0.05 eV per atom and volumes by 1.5% on average. Its competing phases and elements may have used any of our builds. Put on one zero, their energies agreed within 0.13 meV per atom in nine of ten, but about one magnetic run in fifty ended in another state."}, "notes": ["A learned potential took the relaxation's first steps, and DFT finished it. No distortion of lower symmetry was looked for, except any that an order of spins or orbitals brings, so the crystal may be unstable against one.", "The values with spin–orbit coupling rest on a further run, with no atom moved and the spins started along c. All the others leave it out.", "The hull is built from a list of measured and predicted phases of these elements, in the same method. Most of those were relaxed by a learned potential and then loosely by DFT, which in a few left the potential's cell as it was.", "In our tests the cohesive energies of 22 transition metals missed by 0.4 eV per atom on average, and a compound carries its elements' errors in proportion.", "The states at the Fermi level are averaged over about 0.1 eV.", "A label such as Ti1 counts that element's sites, in the structure's order.", "The formation energy is relative to ω-Ti (lower in r²SCAN than its usual form), bcc Ta and fcc Rh.", "Our list of phases has no other structure of this formula, so none was compared."], "caution": "Some of these results are doubtful; see the notes after them.", "values": {"formation_energy_eV_per_atom": -0.242, "energy_above_hull_meV_per_atom": 95, "cohesive_energy_eV_per_atom": 6.14, "band_gap_eV": 0.0, "states_at_fermi_level_per_eV_per_atom": 1.08, "unenhanced_sommerfeld_coefficient_mJ_per_K2_per_mol_of_atoms": 2.54, "density_g_per_cm3": 10.28, "volume_Å3_per_atom": 16.38, "magnetic_order": "antiferromagnetic", "kind_of_order_is_decided_in_this_method": false, "net_moment_μB_per_formula_unit": 0.0, "formation_energy_with_spin_orbit_eV_per_atom": -0.247, "band_gap_with_spin_orbit_eV": 0.0, "states_at_fermi_level_with_spin_orbit_per_eV_per_atom": 1.07, "dimensions_of_bonding": 3, "is_polar": false, "nearest_neighbours_Å": {"Ti–Rh": 2.65, "Ti–Ta": 2.72}, "neighbours": {"Ti1": "2 Rh at 2.71 Å, 6 Ta (2 at 2.72, 2 at 2.84 and 2 at 2.85 Å) and 5 Ti (1 at 3.08 and 4 at 3.19 Å)", "Ti2": "3 Rh (1 at 2.65 and 2 at 2.72 Å), 5 Ta at 2.74 to 2.87 Å and 5 Ti (2 at 3.08, 1 at 3.09 and 2 at 3.19 Å)", "Ta1": "8 Ti (4 at 2.85 and 4 at 2.87 Å) and 6 Ta (4 at 3.15 and 2 at 3.30 Å)", "Ta2": "8 Ti (4 at 2.72 and 4 at 2.74 Å), 4 Rh at 3.16 Å and 2 Ta at 3.30 Å", "Ta3": "8 Ti (2 at 2.79 and 6 at 2.84 Å), 4 Ta (2 at 3.14 and 2 at 3.15 Å) and 2 Rh at 3.30 Å", "Rh": "8 Ti (2 at 2.65, 2 at 2.71 and 4 at 2.72 Å), 2 Rh at 3.13 Å and 4 Ta (2 at 3.16 and 2 at 3.30 Å)"}, "lowest_mixture_of_other_formulas": [{"formula": "Ti2Rh", "space_group": "I4/mmm", "share_of_atoms": 0.5, "formation_energy_eV_per_atom": -0.667, "structure_is_from": "the Materials Project"}, {"formula": "Ta", "space_group": "P-42_1m", "share_of_atoms": 0.333, "formation_energy_eV_per_atom": -0.01, "lies_below_the_elements_reference": true, "structure_is_from": "the Materials Project"}, {"formula": "Ti", "share_of_atoms": 0.167}], "energy_above_that_mixture_meV_per_atom": 95}, "structure": {"cell": {"a": 4.474, "b": 13.313, "c": 6.603}, "sites": [["Ti", "4k", 0, 0, 0.2669], ["Ti", "8n", 0, 0.3297, 0.2661], ["Ta", "2b", 0.5, 0, 0], ["Ta", "2c", 0.5, 0, 0.5], ["Ta", "4i", 0, 0.1671, 0], ["Rh", "4j", 0, 0.1678, 0.5]], "relaxed_in": "r²SCAN", "before_relaxation": {"source": "a calculated one from the Alexandria database", "space_group": "Cmmm", "cell": {"a": 4.486, "b": 13.418, "c": 6.591}, "sites": [["Ti", "4k", 0, 0, 0.2631], ["Ti", "8n", 0, 0.33, 0.2639], ["Ta", "2b", 0.5, 0, 0], ["Ta", "2c", 0.5, 0, 0.5], ["Ta", "4i", 0, 0.1673, 0], ["Rh", "4j", 0, 0.1677, 0.5]]}}, "notes_on_the_results": {"notes": ["The magnetic order is undecided, since the lowest states are too close to rank with confidence. DFT often gives a metal weak moments that the real one lacks, so this one's may not be real."]}, "run_times": {"relaxation_and_ground_state": ["The learned potential PET-MAD, first guess at the structure, which DFT may not use (12 atoms): 13 s on 4 vCPUs (AMD EPYC).", "r²SCAN single point, 11 runs (12 atoms): from 30 s (160 k-points, light settings) to 70 s (160 k-points, spin-polarised, light settings) on 4 vCPUs (Intel Xeon), summing to 9.1 min.", "r²SCAN single point, 10 runs: from 12 s (24 atoms, 80 k-points, spin-polarised, light settings) to 2.0 min (24 atoms, 288 k-points, spin-polarised) on 16 vCPUs, summing to 5.7 min.", "r²SCAN relaxation, 5 runs (spin-polarised): from 18 s (12 atoms, 192 k-points, 5 steps) to 3.2 min (24 atoms, 288 k-points, 5 steps) on 16 vCPUs, summing to 5.7 min.", "r²SCAN single point with band energies (24 atoms, 288 k-points, bands at 130 k-points, spin-polarised): 2.6 min on 16 vCPUs (Intel Xeon).", "r²SCAN single point with density of states (24 atoms, 81 k-points, 648-point k-mesh for the density of states, spin-polarised): 44 s on 16 vCPUs (AMD EPYC).", "r²SCAN+SOC single point with density of states (24 atoms, 81 k-points, 648-point k-mesh for the density of states): 3.4 min on 16 vCPUs (Intel Xeon).", "Together these used 5.4 vCPU-hours."]}}